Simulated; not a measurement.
{"formula": "CeGdZn2As2O2", "space_group": "P4mm", "property": "effective masses", "method": {"name": "r²SCAN without spin–orbit coupling or phonons, as the bare bands' conductivity masses, averaged over each edge's carriers at 300 K", "program": "The DFT code and BoltzTraP2 26.3.1", "known_error": "We have no test on magnets or on bands as narrow as its holes', whose masses depend strongly on the functional, and whose real carriers often hop as small polarons."}, "notes": ["A carrier's mass is the harmonic mean over directions.", "The distance to the next band is the least at one k-point, among the states within 0.1 eV of the edge.", "The masses are averaged over magnetic domains.", "A density-of-states mass is that of one band with both spins which would hold as many carriers.", "Spin–orbit coupling on its heavy atoms can change the masses markedly.", "The moments are held in their order, which a real crystal may have lost at 300 K. Another order, even of nearly the same energy, can halve or double a heavy mass.", "Coordinates of k are in the reciprocal axes of the conventional cell.", "The remaining notes are on the crystal's structure and ground state.", "r²SCAN leaves the 4f electron of trivalent Ce at the Fermi level, which can make an insulator a metal. A partly filled 4f shell has several states in r²SCAN, and a calculation can end in one that is up to 0.1 eV per atom above the lowest.", "Beside the open 4f shell of trivalent Ce, Eu or Yb, the gap in r²SCAN usually opens at the 4f levels, and was 4 to 8 times too narrow in our tests on five oxides.", "r²SCAN can choose the wrong magnetic order, or give one to a crystal that really has none."], "caution": "Some of these results are doubtful; see the notes after them.", "structure": {"cell": {"a": 4.01, "c": 8.981}, "sites": [["Ce", "1a", 0, 0, 0], ["Gd", "1b", 0.5, 0.5, 0.2591], ["Zn", "2c", 0.5, 0, 0.6301], ["As", "1a", 0, 0, 0.4552], ["As", "1b", 0.5, 0.5, 0.805], ["O", "2c", 0.5, 0, 0.1365]], "relaxed_in": "r²SCAN", "starting_structure": "a calculated one from the Open Quantum Materials Database"}, "values": {"electron_mass_mₑ": 0.45, "electron_masses_by_direction_mₑ": {"in the ab plane": 0.32, "along c": 2.6}, "electron_density_of_states_mass_mₑ": 0.39, "effective_density_of_conduction_states_at_300_K_per_cm3": 6.1e+18, "conduction_bottom_at": "Γ", "distance_to_the_next_conduction_band_of_its_spin_eV": 0.59, "distance_to_the_conduction_bottom_of_the_other_spin_eV": 0.17, "hole_mass_mₑ": 13, "hole_masses_by_direction_mₑ": {"in the ab plane": 10, "along c": 26}, "hole_density_of_states_mass_mₑ": 8.2, "effective_density_of_valence_states_at_300_K_per_cm3": 5.8e+20, "valence_top_at": "near k = (0.08, 0.07, 0.3)", "distance_to_the_next_valence_band_of_its_spin_eV": 0.82, "distance_to_the_valence_top_of_the_other_spin_eV": 0.86}, "ground_state": {"method": "r²SCAN", "program": "dft", "energy_above_hull_meV_per_atom": 3, "magnetic_order": "ferrimagnetic", "kind_of_order_is_decided_in_this_method": false}, "notes_on_the_results": {"notes": ["HSE06 puts the valence top at Γ, so the holes' masses may differ from these.", "The gap of these bands, 0.12 eV, is well under HSE06's, 1.50, so their edges may be other states than the real ones, or have other shapes.", "The conduction band may be cerium's 4f, which r²SCAN misplaces.", "The remaining notes are on the crystal's structure and ground state.", "The magnetic order is undecided, since the lowest states are too close to rank with confidence.", "A distortion to a lower symmetry shifts atoms by up to 0.03 Å, which is averaged out in the structure that is given."]}, "run_times": {"this_property": ["r²SCAN single point with band energies, 5 runs (8 atoms, 252 k-points, spin-polarised): from 2.2 min (bands at 105 k-points) to 3.4 min (bands at 320 k-points) on 16 vCPUs, summing to 13 min.", "r²SCAN single point with band energies (8 atoms, 252 k-points, bands at 1 k-point, spin-polarised): 13 min on 4 vCPUs (Intel Xeon).", "BoltzTraP2, band interpolation and Boltzmann transport (8 atoms, 3 bands, 464 irreducible k-points): 5 s on 4 vCPUs (AMD EPYC).", "Together these used 4.4 vCPU-hours."]}}